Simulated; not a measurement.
{"formula": "Sn3SeS2", "space_group": "Immm", "property": "orbital make-up of the electronic states", "method": {"name": "r²SCAN+rVV10, with Löwdin's projections of the states", "program": "our DFT code", "known_error": "In our tests on 61 crystals, our DFT code and VASP agreed within 0.05 eV on a centre and 1 point on a share nine times in ten, but another choice of orbitals often changes a share by 10 to 60% of itself, and typically moves a centre by 0.1 eV, or by 0.3 for an early metal's d and 0.7 for a metal's p."}, "notes": ["Our DFT code projects the states on free atoms' orbitals, made orthogonal by Löwdin's method, and our own script averages over energy, so counts and shares are approximate.", "A shell's centre is the mean energy of the middle 80% of its filled states, over all its element's atoms, and its marks are the means around their 10% and 90% points. Its count includes its share of the bonds, so a formally empty shell has one too.", "Energies are from the Fermi level, and states are counted down to −17 eV. A shell may have gaps between its marks, so its centre is a mean and needn't be a level. Weight in a distant band can pull a mark far out, and the centre too.", "Densities of states are of both spins, and are converged to about 5%, except beside narrow peaks and in dips. Those at the Fermi level are averaged over about 0.1 eV, so beside a steep edge they take in its tail.", "The rest of the states lies in shells that aren't named, such as most elements' outer s, or in no orbital, as between the atoms.", "These states are calculated without spin–orbit coupling, which would split Se 4p and Sn 5p.", "The remaining notes are on the crystal's structure and ground state.", "The ground state's two gaps alone don't show whether spin–orbit coupling has inverted the bands."], "caution": "The crystal's structure or ground state is in some doubt; see the notes after the results.", "values": {"filled_shells": {"Sn 5s": {"electrons_per_atom": 1.9, "centre_eV": -6.34, "lower_mark_eV": -9.5, "upper_mark_eV": -1.3}, "Sn 5p": {"electrons_per_atom": 1.7, "centre_eV": null, "lower_mark_eV": null, "upper_mark_eV": -1.6}, "Se 4p": {"electrons_per_atom": 4.5, "centre_eV": -3.82, "lower_mark_eV": -7.4, "upper_mark_eV": -1.4}, "S 3p": {"electrons_per_atom": 4.6, "centre_eV": -3.96, "lower_mark_eV": -7.2, "upper_mark_eV": -1.6}}, "states_at_the_fermi_level_per_eV_per_atom": 0.015, "mean_states_per_eV_per_atom_in_ranges_from_the_fermi_level": {"−1.5 to 0 eV": 0.3, "−0.3 to 0 eV": 0.035, "0 to 0.3 eV": 0.033, "0 to 1.5 eV": 0.34}, "shares_at_the_fermi_level_percent": {"Sn 5p": 52, "Sn 5s": 13, "S 3p": 12, "Se 4p": 7, "the rest": 16}, "states_at_the_fermi_level_per_eV_per_atom_of_its_element": {"Sn 5s": 0.004, "Sn 5p": 0.016, "Se 4p": 0.007, "S 3p": 0.005}}, "structure": {"cell": {"a": 4.134, "b": 5.857, "c": 12.405}, "sites": [["Sn", "2a", 0, 0, 0], ["Sn", "4i", 0, 0, 0.3271], ["Se", "2d", 0.5, 0, 0.5], ["S", "4j", 0.5, 0, 0.1649]], "relaxed_in": "r²SCAN+rVV10", "starting_structure": "a calculated one from the Alexandria database"}, "ground_state": {"method": "r²SCAN+rVV10", "program": "our DFT code", "energy_above_hull_meV_per_atom": 80, "magnetic_order": "none"}, "notes_on_the_results": {"notes": ["Part of Sn 5p lies far down, among the s bands, which pull its lower mark down to −13.8 eV, and can pull its centre too, which comes out at −5.19 eV, so neither is given as a value.", "Within 1.5 eV of the Fermi level the density of states, per eV and atom and averaged over about 0.1 eV, is highest (0.73) at +1.45 eV. Within 1.5 eV of the Fermi level it is lowest (0.007) at +0.05 eV.", "The remaining notes are on the crystal's structure and ground state.", "The ground state's bands, in r²SCAN+rVV10, touch or overlap only slightly, and that functional can close a real gap."]}, "run_times": {"this_property": ["Our DFT code, r²SCAN+rVV10 single point with density of states (6 atoms, 8×8×8 k-mesh, 17×17×17 k-mesh for the density of states): 25 s on 16 vCPUs (AMD EPYC)."]}}